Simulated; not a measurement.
{"formula": "MgNi4O8", "space_group": "R-3m", "property": "relaxed structure and formation energy", "method": {"name": "r²SCAN+U (U = 2.4 eV on Ni)", "program": "dft", "known_error": "On oxides and halides with a U in our tests, it missed measured formation enthalpies by 0.03 eV per atom and volumes by 1% on average. Its competing phases and elements may have used one too. Put on one zero, their energies agreed within 0.13 meV per atom in nine of ten, but about one magnetic run in fifty ended in another state."}, "notes": ["A learned potential took the relaxation's first steps, and DFT finished it. No distortion of lower symmetry was looked for, except any that an order of spins or orbitals brings, so the crystal may be unstable against one.", "The hull is built from a list of measured and predicted phases of these elements, in the same method. Most of those were relaxed by a learned potential and then loosely by DFT, which in a few left the potential's cell as it was.", "The energies of the metals with a U, and of O₂, F₂ and Cl₂, each have a shift that is fitted to measured formation enthalpies.", "A label such as Ni1 counts that element's sites, in the structure's order.", "The formation energy is relative to hcp Mg, Ni's fitted energy and O₂'s fitted energy.", "Its gap is called direct or indirect in the zone of the magnetic cell, which is twice as large as the crystal's primitive cell and folds its bands.", "In our tests on oxides of divalent Mn or Ni, the gap in r²SCAN with a U was mostly too narrow, by up to 1.8 eV.", "r²SCAN+U can choose the wrong magnetic order, or give one to a crystal that really has none."], "values": {"formation_energy_eV_per_atom": -1.188, "energy_above_hull_meV_per_atom": 57, "band_gap_eV": 1.26, "gap_is_direct": false, "least_direct_gap_eV": 1.36, "density_g_per_cm3": 4.81, "volume_Å3_per_atom": 10.28, "magnetic_order": "antiferromagnetic", "kind_of_order_is_decided_in_this_method": true, "net_moment_μB_per_formula_unit": 0.0, "dimensions_of_bonding": 3, "is_polar": false, "nearest_neighbours_Å": {"Ni–O": 1.87, "Mg–O": 2.03}, "neighbours": {"Mg": "6 O at 2.03 Å [MgO₆ octahedron, angles 82 to 98°]", "Ni1": "6 O at 2.06 Å [NiO₆ octahedron, angles 79 to 101°]", "Ni2": "6 O (4 at 1.87 and 2 at 1.89 Å) [NiO₆ octahedron, angles 82 to 98°]", "O1": "3 Ni at 1.89 Å", "O2": "3 Ni (2 at 1.87 and 1 at 2.06 Å) and 1 Mg at 2.03 Å"}, "shortest_distances_of_other_pairs_Å": {"Mg–Ni": 2.83, "Ni–Ni": 2.83}, "lowest_mixture_of_other_formulas": [{"formula": "Ni7O8", "space_group": "Fm-3m", "share_of_atoms": 0.536, "formation_energy_eV_per_atom": -1.166, "structure_is_from": "our own calculations"}, {"formula": "Mg4Ni3O8", "space_group": "I4/mmm", "share_of_atoms": 0.288, "formation_energy_eV_per_atom": -2.152, "structure_is_from": "our own calculations"}, {"formula": "O2", "share_of_atoms": 0.176}], "energy_above_that_mixture_meV_per_atom": 57}, "structure": {"cell": {"a": 5.657, "c": 14.46}, "sites": [["Mg", "3a", 0, 0, 0], ["Ni", "3b", 0, 0, 0.5], ["Ni", "9e", 0.5, 0, 0], ["O", "6c", 0, 0, 0.2679], ["O", "18h", 0.1535, 0.8465, 0.5972]], "relaxed_in": "r²SCAN+U (U = 2.4 eV on Ni)", "before_relaxation": {"source": "a calculated one from the Materials Project", "space_group": "R-3m", "cell": {"a": 5.71, "c": 14.557}, "sites": [["Mg", "3a", 0, 0, 0], ["Ni", "3b", 0, 0, 0.5], ["Ni", "9e", 0.5, 0, 0], ["O", "6c", 0, 0, 0.2677], ["O", "18h", 0.1537, 0.8463, 0.5974]]}}, "notes_on_the_results": {"notes": ["Through its 6 O, Mg shares edges with 6 Ni, and corners with 6 Ni. Through its 6 O, Ni1 shares edges with 6 Ni, and corners with 6 Mg. Through its 6 O, Ni2 shares edges with 2 Mg and 6 Ni.", "Another structure of this formula, one from the Materials Project in space group R-3m too, lies 2 meV per atom below the crystal, which counts as a tie, and has nearly the same volume.", "Occupations of the d shells' natural orbitals, out of 1 for each spin, with U = 2.4 eV on Ni: Ni1, majority 1.00 × 4, 0.99 and minority 0.99 × 2, 0.98, 0.14 × 2; Ni2, 1.00, 0.99 × 2, 0.54, 0.53 in both spins."]}, "run_times": {"relaxation_and_ground_state": ["The learned potential PET-OMat, first guess at the structure, which DFT may not use (13 atoms): 10 s on 4 vCPUs (AMD EPYC).", "r²SCAN+U single point, 9 runs: from 5 s (13 atoms, 4×4×4 k-mesh, light settings) to 29 s (13 atoms, 400 k-points, spin-polarised) on 4 vCPUs (AMD EPYC), summing to 2.8 min.", "r²SCAN+U single point (26 atoms, 200 k-points, spin-polarised): 15 s on 16 vCPUs (AMD EPYC).", "r²SCAN+U relaxation (13 atoms, 5×5×5 k-mesh, spin-polarised, 5 steps): 8 s on 16 vCPUs (AMD EPYC).", "r²SCAN+U single point with band energies, 2 runs (26 atoms, 200 k-points, spin-polarised): 19 s (bands at 26 k-points) and 24 s (bands at 46 k-points) on 16 vCPUs (AMD EPYC).", "Together these used 30 vCPU-minutes."]}}